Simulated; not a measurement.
{"formula": "Li4ZnH6", "space_group": "Cc", "property": "relaxed structure and formation energy", "method": {"name": "r²SCAN", "program": "dft", "known_error": "On compounds other than oxides and halides in our tests, it missed measured formation enthalpies by 0.06 eV per atom and volumes by 1.6% on average. Its competing phases and elements may have used any of our builds. Put on one zero, their energies agreed within 0.13 meV per atom in nine of ten, but about one magnetic run in fifty ended in another state."}, "notes": ["A learned potential took the relaxation's first steps, and DFT finished it. No distortion of lower symmetry was looked for, except any that an order of spins or orbitals brings, so the crystal may be unstable against one.", "The hull is built from a list of measured and predicted phases of these elements, in the same method. Most of those were relaxed by a learned potential and then loosely by DFT, which in a few left the potential's cell as it was.", "The formation energy leaves out zero-point energy, which matters with so much hydrogen.", "A label such as Li1 counts that element's sites, in the structure's order.", "The formation energy is relative to bcc Li, hcp Zn and H₂ molecules.", "Our list of phases has no other structure of this formula, so none was compared.", "The gap in r²SCAN is typically 20 to 30% too narrow, by our tests."], "structure": {"cell": {"a": 9.389, "b": 5.344, "c": 9.477, "beta": 111.46}, "sites": [["Li", "4a", 0, 0.0879, 0], ["Li", "4a", 0.1371, 0.296, 0.3488], ["Li", "4a", 0.318, 0.3775, 0.685], ["Li", "4a", 0.3512, 0.1041, 0.9899], ["Zn", "4a", 0.0719, 0.2234, 0.7508], ["H", "4a", 0.124, 0.4763, 0.6856], ["H", "4a", 0.1392, 0.2541, 0.9335], ["H", "4a", 0.1474, 0.0215, 0.2049], ["H", "4a", 0.3266, 0.2428, 0.5055], ["H", "4a", 0.3881, 0.29, 0.175], ["H", "4a", 0.4525, 0.288, 0.8812]], "relaxed_in": "r²SCAN", "before_relaxation": {"source": "a calculated one from the Alexandria database", "space_group": "Cc", "cell": {"a": 9.326, "b": 5.301, "c": 9.435, "beta": 111.6}, "sites": [["Li", "4a", 0, 0.0917, 0], ["Li", "4a", 0.1358, 0.2963, 0.3477], ["Li", "4a", 0.3154, 0.376, 0.6828], ["Li", "4a", 0.3494, 0.1055, 0.987], ["Zn", "4a", 0.0694, 0.2253, 0.7492], ["H", "4a", 0.1201, 0.4828, 0.68], ["H", "4a", 0.1394, 0.2646, 0.9346], ["H", "4a", 0.1499, 0.0222, 0.2049], ["H", "4a", 0.3252, 0.2413, 0.5042], ["H", "4a", 0.3823, 0.2888, 0.1731], ["H", "4a", 0.4517, 0.29, 0.88]]}}, "values": {"formation_energy_eV_per_atom": -0.321, "energy_above_hull_meV_per_atom": 29, "cohesive_energy_eV_per_atom": 2.3, "band_gap_eV": 4.63, "gap_is_direct": false, "least_direct_gap_eV": 4.75, "density_g_per_cm3": 1.49, "volume_Å3_per_atom": 10.06, "magnetic_order": "none", "dimensions_of_bonding": 3, "is_polar": true, "nearest_neighbours_Å": {"Zn–H": 1.61, "Li–H": 1.87}, "neighbours": {"Li1 and Li3": "4 H at 1.87 to 1.96 Å [LiH₄, with angles of 95 to 124°]", "Li2 and Li4": "4 H at 1.88 to 2.03 Å [LiH₄, with angles of 82 to 130°]", "Zn": "4 H (1 at 1.61, 2 at 1.62 and 1 at 1.63 Å) [ZnH₄ tetrahedron, angles 105 to 115°]", "H1, H2, H3 and H5": "1 Zn at 1.61 to 1.63 Å and 2 Li at 1.87 to 2.03 Å", "H4": "4 Li at 1.88 Å", "H6": "4 Li (1 at 1.89, 1 at 1.91 and 2 at 1.92 Å)"}, "shortest_distances_of_other_pairs_Å": {"Li–Zn": 2.72, "Li–Li": 2.87}, "lowest_mixture_of_other_formulas": [{"formula": "Li2ZnH4", "space_group": "Pnma", "share_of_atoms": 0.636, "formation_energy_eV_per_atom": -0.282, "structure_is_by_analogy": true}, {"formula": "LiH", "space_group": "Fm-3m", "share_of_atoms": 0.364, "formation_energy_eV_per_atom": -0.468, "structure_is_from": "the Materials Project"}], "energy_above_that_mixture_meV_per_atom": 29}, "notes_on_the_results": {"notes": ["Through its 4 H, each Li shares corners with 8 Li (Li–H–Li 100 to 129°) and 2 Zn. Through its 4 H, Zn shares corners with 8 Li.", "No moments survive from a start with parallel spins.", "The band gap is indirect, from a point near k = (0.98, 0.33, −0.11) to a point near k = (0.1, 0.1, −0.15). The least direct gap lies at a point near k = (0.44, 0.13, −0.22). Here k is in the reciprocal axes of the conventional cell."]}, "run_times": {"relaxation_and_ground_state": ["The learned potential PET-MAD, first guess at the structure, which DFT may not use (22 atoms): 15 s on 4 vCPUs (AMD EPYC).", "r²SCAN single point (22 atoms, 50 k-points, spin-polarised): 23 s on 4 vCPUs (Intel Xeon).", "r²SCAN single point (22 atoms, 192 k-points): 13 s on 16 vCPUs (Intel Xeon).", "r²SCAN relaxation (22 atoms, 50 k-points, 5 steps): 10 s on 16 vCPUs (Intel Xeon).", "r²SCAN single point with band energies, 2 runs (22 atoms, 50 k-points): 11 s (bands at 55 k-points) and 14 s (bands at 99 k-points) on 16 vCPUs (Intel Xeon).", "r²SCAN single point with band energies (22 atoms, 50 k-points, bands at 15 k-points): 19 s on 4 vCPUs (Intel Xeon).", "Together these used 17 vCPU-minutes."]}}